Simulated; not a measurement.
{"formula": "BaCO3", "space_group": "Pnma", "property": "relaxed structure and ground state", "method": {"name": "r²SCAN+D4", "program": "dft", "in_general": "The crystal is relaxed with density functional theory in a plane-wave PAW code, using r²SCAN+D4, with spin. That is r²SCAN, a meta-GGA functional, with the D4 correction for dispersion forces. DFT starts from a learned potential's guess (PET-MAD or PET-OMat) where that lies near the starting structure, and from the starting structure too where the guess goes far. A few collinear magnetic orders are tried wherever a moment survives, and the relaxation keeps the starting symmetry unless such an order lowers it. All this is at 0 K, for perfectly ordered crystals, without zero-point energy, spin–orbit coupling or a Hubbard U. D4 adds an attraction between pairs of atoms, whose strength goes by their elements, their numbers of neighbours and their estimated charges, and a term for triples. For many elements the pairs' strength can change abruptly with the number of neighbours, which put steps of up to 40 meV per atom in the energies of their measured crystals as we scaled the cells. Such steps turned up with Be, Na, Mg, K, Ca, Cr, Mn, Fe, Co, Ni, Rb, Sr, Tc, Ru, Pd, In, Sn, Cs, Ba, Eu, Re, Os, Tl and Pb, though seldom with some of them. Smaller ones, of up to about 7 meV per atom, also turned up with some of the other elements, most often Mo and W."}, "notes": ["The dispersion term of r²SCAN+D4 can change abruptly with an atom's number of neighbours. As we scaled measured crystals' cells, this put steps of up to 10 meV per atom in the energies of some with Ba. We didn't check this crystal or its elements' references for such a step. One could make its cell and energy wrong."], "values": {"volume_Å3_per_atom": 15.09, "density_g_per_cm3": 4.34, "formation_energy_eV_per_atom": -2.478, "band_gap_eV": 5.0, "least_direct_gap_eV": 5.0, "magnetic_order": "none"}, "structure": {"cell": {"a": 6.349, "b": 5.323, "c": 8.931}, "sites": [["Ba", "4c", 0.2456, 0.25, 0.0837], ["C", "4c", 0.0837, 0.25, 0.744], ["O", "4c", 0.0909, 0.25, 0.5997], ["O", "8d", 0.0838, 0.0403, 0.8162]], "relaxed_in": "r²SCAN+D4", "starting_structure": "a measured one from the Crystallography Open Database", "before_relaxation": {"space_group": "Pnma", "cell": {"a": 6.434, "b": 5.315, "c": 8.904}, "sites": [["Ba", "4c", 0.2456, 0.25, 0.0836], ["C", "4c", 0.0783, 0.25, 0.7444], ["O", "4c", 0.0894, 0.25, 0.5989], ["O", "8d", 0.082, 0.0399, 0.8168]]}}, "measured": ["Measured at an unlisted temperature: a = 6.434 Å, b = 5.315 Å and c = 8.904 Å (Antao and Hassan, The Canadian Mineralogist, 2009; COD 9013804). The relaxed volume is 0.9% smaller. In the measured cell, the relaxed fractional coordinates put every atom within 0.04 Å of its measured place."], "notes_on_the_results": {"notes": ["Relaxed BaCO₃: space group Pnma, 20 atoms in the primitive cell, 15.09 Å³ per atom, 4.34 g/cm³", "Neighbours: Ba has 9 O at 2.74 to 2.86 Å. C has 3 O at 1.29 Å. O1 has 1 C at 1.29 Å and 3 Ba (1 at 2.74 and 2 at 2.86 Å). O2 has 1 C at 1.29 Å and 3 Ba (1 at 2.75, 1 at 2.81 and 1 at 2.83 Å). The shortest Ba–C distance is 3.20 Å.", "Formation energy: −2.478 eV per atom, from bcc Ba (space group Im-3m), graphite (space group P6_3/mmc) and O₂ molecules.", "Magnetism: no moments survive from a start with parallel spins.", "Band gap (r²SCAN+D4): 5.00 eV, direct, at Γ."]}, "run_times": {"this_calculation": ["r²SCAN+D4 single point, 2 runs (20 atoms): 8 s (36 k-points, spin-polarised) and 17 s (120 k-points) on 4 vCPUs (AMD EPYC).", "r²SCAN+D4 relaxation (20 atoms, 36 k-points, 6 steps): 9 s on 16 vCPUs (Intel Xeon).", "r²SCAN+D4 single point with band energies (20 atoms, 36 k-points, bands at 72 k-points): 5 s on 16 vCPUs (AMD EPYC).", "r²SCAN+D4 single point with band energies (20 atoms, 36 k-points, bands at 4 k-points): 9 s on 4 vCPUs (AMD EPYC).", "Together these used 6.0 vCPU-minutes."]}}